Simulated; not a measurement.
{"formula": "Sc4C2SbSe", "space_group": "P-6m2", "property": "electric field gradients and quadrupole couplings", "method": {"name": "r²SCAN", "program": "dft", "known_error": "In our tests on 74 crystals, 83 quadrupole couplings of various elements lay typically 10% from the measured ones, and within 25% four times in five, though small ones can be far off."}, "notes": ["The gradients are for atoms at rest. Vzz is the tensor's principal value of largest size. A coupling is the size of eQVzz/h, for the isotope's tabulated quadrupole moment Q (Stone, IAEA, INDC(NDS)-0833, 2021). A site's number counts its element's sites in the structure's order.", "Spin–orbit coupling is left out, which can move the gradients at and beside Sb. In our tests it moved some heavy elements' by next to nothing, and Bi's in Bi₂Se₃ by over half."], "caution": "Some of these results are doubtful; see the notes after them.", "structure": {"cell": {"a": 3.47, "c": 13.206}, "sites": [["Sc", "2g", 0, 0, 0.3587], ["Sc", "2h", "1/3", "2/3", 0.1768], ["C", "2i", "2/3", "1/3", 0.2654], ["Sb", "1a", 0, 0, 0], ["Se", "1d", "1/3", "2/3", 0.5]], "relaxed_in": "r²SCAN", "starting_structure": "a calculated one from the Open Quantum Materials Database"}, "values": {"sites": {"Sc1": {"Vzz_1e21_V_per_m2": 0.13, "asymmetry": 0.0, "isotope": "45Sc", "quadrupole_coupling_size_MHz": 0.691, "highest_NQR_line_MHz": 0.148}, "Sc2": {"Vzz_1e21_V_per_m2": 1.3, "asymmetry": 0.0, "isotope": "45Sc", "quadrupole_coupling_size_MHz": 6.89, "highest_NQR_line_MHz": 1.48}, "C": {"Vzz_1e21_V_per_m2": 0.33, "asymmetry": 0.0}, "Sb": {"Vzz_1e21_V_per_m2": -34.6, "asymmetry": 0.0, "Vzz_axis": "along c", "isotope": "121Sb", "quadrupole_coupling_size_MHz": 455, "highest_NQR_line_MHz": 136}, "Se": {"Vzz_1e21_V_per_m2": 6.44, "asymmetry": 0.0}}}, "ground_state": {"method": "r²SCAN", "program": "dft", "energy_above_hull_meV_per_atom": 3, "magnetic_order": "none"}, "notes_on_the_results": {"notes": ["By Löwdin's projections, Sb's p orbital along the axis of Vzz holds 1.47 electrons, and the two across it 1.12 each on average. These counts move charge from anions to cations, so they compare only between sites with like neighbours, and to about 0.03 electron. In our tests such counts followed large changes of a gradient, but not always those of about 10%.", "At Sc1, Sc2, C and Se, a coarser mesh of k-points may change the gradient by up to a quarter, or by 0.04 × 10²¹ V/m² where it is small."]}, "run_times": {"this_property": ["r²SCAN single point with electric field gradients (8 atoms, 4,032 k-points): 17 s on 16 vCPUs (AMD EPYC).", "r²SCAN single point with electric field gradients (8 atoms, 1,620 k-points): 35 s on 4 vCPUs (AMD EPYC).", "r²SCAN single point (8 atoms, 784 k-points): 27 s on 4 vCPUs (AMD EPYC).", "Together these used 8.7 vCPU-minutes."]}}